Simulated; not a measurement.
{"formula": "Ba4Ru3O10", "space_group": "Cmce", "property": "the elastic constants, and the bulk, shear and Young's moduli", "method": {"name": "small strains, starting from the crystal as relaxed in r²SCAN+rVV10", "program": "our DFT code", "run_in": "r²SCAN+rVV10", "as_run": ["Our DFT code strained the relaxed crystal, in r²SCAN+rVV10."], "in_general": "The cell is strained slightly along each independent direction, its atoms are relaxed, and the elastic constants are read from the stresses, in the ground state's own method and magnetic order. The moduli are Hill's means for a dense polycrystal at 0 K. They say how a perfect crystal gives at first, and nothing of when it yields or breaks. Our DFT code, VASP or ABINIT gives the forces and stresses, and our own scripts fit the constants to them. Outside our DFT code they also relax the atoms, and they correct VASP's stress for its cutoff."}, "notes": ["Our DFT code strained the relaxed crystal, in r²SCAN+rVV10."], "values": {"bulk_modulus_in_GPa": 114, "shear_modulus_in_GPa": 52, "Young's_modulus_in_GPa": 135}, "structure": {"cell": {"a": 5.752, "b": 13.224, "c": 13.025}, "sites": [["Ba", "8f", 0, 0.0351, 0.3623], ["Ba", "8f", 0, 0.2379, 0.1117], ["Ru", "4a", 0, 0, 0], ["Ru", "8f", 0, 0.1244, 0.8511], ["O", "8e", 0.25, 0.3772, 0.25], ["O", "8f", 0, 0.0337, 0.1539], ["O", "8f", 0, 0.2312, 0.3535], ["O", "16g", 0.2305, 0.112, 0.9645]], "relaxed_in": "r²SCAN+rVV10", "starting_structure": "a calculated one from the Materials Project"}, "notes_on_the_results": {"notes": ["Elastic constants in GPa (atoms relaxed under strains of about 1%, x along a and y in the plane of a and b): C₁₁ = 193, C₁₂ = 79.2, C₁₃ = 72.6, C₂₂ = 198, C₂₃ = 81.3, C₃₃ = 173, C₄₄ = 52.8, C₅₅ = 49.5, C₆₆ = 46.7.", "A polycrystal, by Hill's mean: bulk modulus 114 GPa, shear modulus 51.7 GPa, Young's modulus 135 GPa, Poisson's ratio 0.30."]}, "run_times": {"this_calculation": ["Our DFT code, r²SCAN+rVV10 relaxation in a fixed cell for the elastic constants, 7 runs (34 atoms, 500 k-points, spin-polarised): from 16 min (4 steps) to 2.0 h (8 steps) on 16 vCPUs, summing to 6.2 h.", "Our DFT code, r²SCAN+rVV10 single point for the elastic constants (34 atoms, 500 k-points, spin-polarised): 7.1 min on 16 vCPUs (Intel Xeon).", "Together these used 101 vCPU-hours."]}}